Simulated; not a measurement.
{"formula": "Na4UO2(CO3)3", "space_group": "Cc", "property": "refractive index and optical absorption", "method": {"name": "r²SCAN by independent particles, moved to HSE06's gap, without excitons, local fields, phonons or spin–orbit coupling", "program": "dft", "known_error": "In our tests on 54 crystals with direct gaps over 1.2 eV, it missed the refractive index measured below the gap by 3% on average, while Abbe numbers were about a quarter too high, and absorption near the edge was often only half the measured."}, "notes": ["With an empty 5f shell, the real absorption can begin far under HSE06's gap. UO₃'s begins about 1 eV under it (Wei et al., Chem. Sci. 16, 6744, 2025), and uranyl salts absorb from 2.5 eV (Skrodzki et al., Sci. Rep. 8, 11629, 2018), though our HSE06 gives UO₂F₂ a gap of 5.0 eV. If p, d or f levels of uranium form a band edge, spin–orbit coupling mixes them, which can brighten a weak or forbidden transition, though not one that parity forbids. r²SCAN misplaces the f levels of uranium, so the transitions from or to them are unreliable.", "The onsets share the error of HSE06's gap.", "The remaining notes are on the crystal's structure and ground state.", "Where empty 5f levels set the gap, that in r²SCAN can be far narrower than a hybrid functional's, and we haven't tested it against measurement.", "With spin–orbit coupling a gap in r²SCAN is usually too narrow, so it needn't be nearer the real one than the gap without."], "caution": "Some of these results are doubtful; see the notes after them.", "structure": {"cell": {"a": 9.26, "b": 16.042, "c": 6.42, "beta": 92.13}, "sites": [["Na", "4a", 0, 0.0039, 0], ["Na", "4a", 0.0886, 0.2186, 0.7919], ["Na", "4a", 0.1312, 0.4364, 0.7944], ["Na", "4a", 0.285, 0.1518, 0.2121], ["U", "4a", 0.0022, 0.3338, 0.2567], ["C", "4a", 0.2942, 0.036, 0.7953], ["C", "4a", 0.3011, 0.3729, 0.2201], ["C", "4a", 0.41, 0.3357, 0.7376], ["O", "4a", 0.0418, 0.1878, 0.2004], ["O", "4a", 0.1981, 0.4283, 0.1948], ["O", "4a", 0.2, 0.0199, 0.2931], ["O", "4a", 0.2548, 0.2973, 0.243], ["O", "4a", 0.2646, 0.1145, 0.8297], ["O", "4a", 0.3239, 0.2748, 0.7812], ["O", "4a", 0.3717, 0.4105, 0.7323], ["O", "4a", 0.4323, 0.3918, 0.2236], ["O", "4a", 0.4293, 0.0218, 0.7613], ["O", "4a", 0.4738, 0.1639, 0.473], ["O", "4a", 0.5304, 0.1679, 0.0407]], "relaxed_in": "r²SCAN", "starting_structure": "a measured one from the Crystallography Open Database"}, "values": {"refractive_index_at_long_wavelengths": 1.66, "electronic_permittivity": 2.75, "refractive_index_at_589_nm": 1.68, "refractive_index_at_589_nm_by_polarisation": {"nearly perpendicular to the ab plane": 1.62, "at 7° from a": 1.72, "along b": 1.72}, "birefringence_at_long_wavelengths": 0.082, "birefringence_at_589_nm": 0.099, "abbe_number": 33, "onset_of_direct_absorption_at_1_per_μm_eV": 4.26, "onset_above_band_gap_eV": 0.0, "onset_of_direct_absorption_at_10_per_μm_eV": 5.07, "direct_absorption_at_589_nm_per_μm": 0, "efficiency_of_an_ideal_solar_cell_0.5_μm_thick_by_direct_absorption_percent": 0.0}, "measured": ["Measured on Na4UO2(CO3)3 (phase not stated): refractive index 1.531 (at 589 nm, least principal value).", "Measured on Na4UO2(CO3)3 (phase not stated): refractive index 1.645 (at 589 nm, middle principal value)."], "ground_state": {"method": "r²SCAN", "program": "dft", "energy_above_hull_meV_per_atom": 0, "magnetic_order": "none"}, "notes_on_the_results": {"notes": ["Every transition is moved up by 1.67 eV, which makes the least direct gap 4.26 eV, as in HSE06. That is also its band gap, to within 0.02 eV.", "The transition across r²SCAN's least direct gap, at Γ, is weak: its Kane energy 2|p|²/m is 0.01 eV, as a mean over polarisations. That is summed over the 4 transitions within about 0.03 eV of the lowest. No transition at that point up to 3.0 eV higher has a mean Kane energy of 1 eV.", "The polarisations' onsets lie close together: their spread, from where one reaches 1 per μm to where all do, is 0.02 eV.", "Up to 11 eV, the mean ε₂, smoothed by 0.1 eV, has 6 peaks, of which the lowest in energy and the most prominent are 3.6 at 5.2 eV, 1.1 at 6.8 eV, 2.9 at 8.9 eV and 4.4 at 9.7 eV.", "Spin–orbit coupling, which is left out, narrows the least direct gap by 0.23 eV, and may move the onsets by as much.", "A uranyl group also absorbs light from about 2.5 eV (Skrodzki et al., 2018, Sci. Rep. 8, 11629), by an excitation within the group, which a band gap leaves out."]}, "run_times": {"this_property": ["HSE06 single point with band energies (38 atoms, 24 k-points, bands at 3 k-points): 6.1 min on 16 vCPUs (AMD EPYC).", "r²SCAN single point with independent-particle optics (38 atoms, 36 k-points, 258 bands, k·p interpolation between the k-points): 52 s on 16 vCPUs (AMD EPYC).", "r²SCAN single point with independent-particle optics (38 atoms, 36 k-points, 1 k-point for the optics, 82 empty bands): 33 s on 16 vCPUs (AMD EPYC).", "Together these used 2.0 vCPU-hours."]}}